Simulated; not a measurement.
{"property": "XPS core-level shifts at a defect", "host": "zinc-blende InP", "formula": "InP", "space_group": "F-43m", "defect": "O on a site of P next to O on a site of P", "symbol": "O_P–O_P(0)", "charge": 0, "series": ["Core-level shifts of O in zinc-blende InP", "Core-level shifts of the host's atoms around a guest on a site of P next to O on a site of P in zinc-blende InP"], "method": "Every value is calculated by DFT, and not measured, in the plane-wave PAW program VASP 6.6.1. The cell has 216 sites, on a lattice from r²SCAN in our DFT code, with one mean-value k-point, a cutoff of 410 eV and the PAW files In, O and P_GW. The In that gets a hole has In_d instead, whose d shell is in the valence, both with the hole and without, but not in the relaxation or the table of atoms. The start is the lowest state of this charge in an earlier search of many sites, shapes and spins, in r²SCAN and HSE06. Its relaxation is in the meta-GGA r²SCAN, as a closed shell. That state's bonds, charges and core levels are used to choose at most three atoms, within 5.5 Å of the defect. On that structure, r²SCAN, the screened hybrid HSE06 and the GGA PBEsol give each one's binding energy as the difference of two total energies (ΔSCF), without and with a whole core hole. Its electron leaves the cell, the valence electrons relax, and the atoms and the other core electrons are held. The hole has no spin, and there is no spin–orbit coupling. Such an energy holds a constant of the PAW file, so only its shift is given, from a reference in the same supercell. Our own code aligns each cell with the perfect one by its far atoms' core levels, and takes out the potential of a charged defect's images, as Kumagai and Oba's point charges (Phys. Rev. B 89, 195205) in the crystal's calculated static permittivity. Bader charges are from critic2, with the smooth valence density summed in the whole density's basins, so they can differ from all-electron ones. The warm-ups start from neutral atoms' density, which in a charged cell draws a harmless warning from VASP's mixer (BRMIX).", "definitions": "A positive shift is to a higher binding energy. It's that between two peaks of one sample, with one Fermi level, in the limit of few defects. A defect that moves the Fermi level also moves all the peaks together, which isn't counted. A charged defect's own potential is counted, with no screening by free carriers or by a nearby defect of the other sign. The initial-state part is from the Kohn–Sham core level in the ground state, and the screening part is the rest, which is negative where the electrons screen the hole better than at the reference. The final state is the one that an SCF with a closed shell reached, and there are no satellites, widths or intensities. Few atoms lie beside a dilute defect, so a shift doesn't show that its peak could be seen. A small v is a vacancy.", "lab_check": "This method missed its lab check, whose mark was a mean miss of 25%. On 36 shifts of a host's atom with one or two known bonds changed, r²SCAN's mean miss was 0.63 eV, or 56% of the measured shifts' mean size (59% in HSE06 and 52% in PBEsol). Of the 34 that were measured at 0.3 eV or more, it gave 33 the right sign and 1 almost no shift, but it gave the smaller shift of Si–H in silicon the wrong sign. All are lines of O, C, Si, Ge or As, so no metal's line was checked, and none was measured at a lone defect in a bulk crystal. They are of the same bond at a surface, at an interface or in a film, where its strain, screening and charge differ. Our shift was too large in 13 of the 14 where our defect was charged (mostly O–H), and too small in 15 of the 22 where it was neutral. On 6 shifts between two forms of a guest, mostly in heavily doped or implanted samples, r²SCAN's mean miss was 2.55 eV (89%), with every sign right. Most of that miss is from two shifts in SiO₂ between forms of opposite charge, which it made about 2.5 times too large.", "known_error": "In our tests in r²SCAN, a cell about twice as large moved 35 shifts at 16 charged defects by a mean 0.02 eV (1.5% of their mean size) and at most 0.08, and 12 shifts at 6 neutral ones by a mean 0.04 eV (6%) and at most 0.15, at a deep defect in silicon. A cutoff of 600 eV with harder PAW files for the light elements moved 20 shifts by a mean 0.01 eV (0.7%). Like atoms' core levels in the perfect cells differ by up to 0.04 eV, and mostly by under 0.01, so a shift of under 0.1 eV means little. Searching 61 defects again, with three times the random moves, found a lower state at 7 of their 183 stable charges (4%).", "notes": ["With one k-point, atoms that should be alike beside a deep defect in silicon can differ in their places and shifts, and the most shifted of them is the one given. This host's narrow gap probably gives it the same error.", "In our tests on a few gas molecules, the frozen core of this PAW file for P made P 2p shifts about 8% larger than all-electron ΔSCF's in PySCF."], "lines": [{"line": "O 1s", "atom": "O1", "which": "the defect's own O", "neighbours_in_r²SCAN": "4 In at 2.20 to 2.70 Å", "Bader_charge_in_r²SCAN_e": -1.13, "against": "the line of O_P(+1) in the same crystal", "shift_eV": {"r²SCAN": -0.81, "HSE06": -0.85, "PBEsol": -0.72}, "agreement_between_methods": "The three methods agree on the sign. They span 0.13 eV, or 16% of their mean size.", "parts_in_r²SCAN_eV": {"initial_state": -0.94, "screening": 0.13}, "alignment_and_images_included_in_r²SCAN_eV": -0.2, "reference_sites_in_r²SCAN": [{"neighbours": "4 In at 2.34 Å", "Bader_charge_e": -1.14}]}, {"line": "In 3d", "atom": "In9", "which": "the In whose bonds the defect changes most, or one of several such, which is on or near a site of its own, 2.7 Å from the nearest part of the defect", "neighbours_in_r²SCAN": "2 O at 2.69 to 2.70 Å and 2 P at 2.74 Å", "Bader_charge_in_r²SCAN_e": 0.59, "against": "the line of In in the perfect crystal", "shift_eV": {"r²SCAN": -0.34, "HSE06": -0.32, "PBEsol": -0.31}, "agreement_between_methods": "The three methods agree on the sign. They span 0.03 eV, or 9% of their mean size.", "parts_in_r²SCAN_eV": {"initial_state": -0.34, "screening": 0.0}, "alignment_and_images_included_in_r²SCAN_eV": -0.06, "reference_sites_in_r²SCAN": [{"neighbours": "4 P at 2.56 Å", "Bader_charge_e": 0.82}]}, {"line": "P 2p", "atom": "P18", "which": "of the P at and around the defect, the one with the largest initial-state shift, which is on or near a site of its own, 4.3 Å from the nearest part of the defect", "neighbours_in_r²SCAN": "4 In at 2.54 to 2.74 Å", "Bader_charge_in_r²SCAN_e": -0.84, "against": "the line of P in the perfect crystal", "shift_eV": {"r²SCAN": -0.31, "HSE06": -0.34, "PBEsol": -0.28}, "agreement_between_methods": "The three methods agree on the sign. They span 0.06 eV, or 19% of their mean size.", "parts_in_r²SCAN_eV": {"initial_state": -0.24, "screening": -0.07}, "alignment_and_images_included_in_r²SCAN_eV": -0.06, "reference_sites_in_r²SCAN": [{"neighbours": "4 In at 2.56 Å", "Bader_charge_e": -0.82}]}], "structure_in_r²SCAN": {"shape": "One O lies 0.44 Å from a 4-fold site of P, with 4 In at 2.20 to 2.70 Å. One O lies 0.43 Å from a 4-fold site of P, with 4 In at 2.20 to 2.69 Å. Those two atoms are 4.98 Å apart.", "largest_force_eV_per_Å": 0.03, "triplet_above_the_closed_shell_at_this_structure_and_k_point_eV": 1.01, "references": {"O_P(+1)": "One O lies on a 4-fold site of P, with 4 In at 2.34 Å."}, "primitive_cell_Å": ["2.9534 -2.9534 0.0000", "-2.9534 0.0000 -2.9533", "2.9534 2.9534 0.0000"], "supercell_matrix": [[-3, -6, -3], [-3, 0, 3], [-3, 0, -3]], "nearest_image_Å": 17.7}, "run_times": ["r²SCAN relaxation in VASP, with core levels and a triplet's single point, 2 runs (216 atoms): 2,052 to 2,503 s each on 16 vCPUs (AMD EPYC).", "r²SCAN relaxation of the perfect cell in VASP, with core levels (216 atoms): 463 s on 16 vCPUs (Intel Xeon).", "r²SCAN single point in VASP, and its Bader charges in critic2, 3 runs (216 atoms): 436 to 761 s each on 16 vCPUs (AMD EPYC, Intel Xeon).", "r²SCAN single points without a core hole and with each, in VASP, from a semilocal warm-up, 5 runs (216 atoms): 1,301 to 3,480 s each on 16 vCPUs (AMD EPYC, Intel Xeon).", "HSE06 single point without a core hole, in VASP, from a semilocal warm-up, 5 runs (216 atoms): 1,694 to 3,705 s each on 16 vCPUs (AMD EPYC, Intel Xeon).", "HSE06 single point with a core hole, in VASP, from a semilocal warm-up, 6 runs (216 atoms): 2,378 to 3,843 s each on 16 vCPUs (AMD EPYC, Intel Xeon).", "PBEsol single points without a core hole and with each, in VASP, from a semilocal warm-up, 5 runs (216 atoms): 555 to 1,160 s each on 16 vCPUs (AMD EPYC).", "PBEsol single point without a core hole, in VASP, from a semilocal warm-up (216 atoms): 196 s on 16 vCPUs (Intel Xeon)."]}